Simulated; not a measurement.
{"formula": "Ni2AuAl3", "space_group": "P4/mmm", "property": "Mössbauer parameters", "of": {"nucleus": "197Au"}, "method": {"name": "r²SCAN", "program": "dft", "known_error": "Those of linear gold(I) were 11 to 38% too small, and those of square-planar gold(III) up to 1.9 mm/s off, most of all where the measured one is near zero."}, "notes": ["Spin–orbit coupling is left out, which can move the gradients at and beside Au. In our tests it moved some heavy elements' by next to nothing, and Bi's in Bi₂Se₃ by over half."], "values": {"sites": {"Au": {"isomer_shift_mm_per_s": null, "quadrupole_splitting_mm_per_s": 0.38, "Vzz_1e21_V_per_m2": 3.59, "asymmetry": 0, "Vzz_axis": "along c"}}}, "structure": {"cell": {"a": 2.906, "c": 9.352}, "sites": [["Ni", "2g", 0, 0, 0.3476], ["Au", "1a", 0, 0, 0], ["Al", "1d", 0.5, 0.5, 0.5], ["Al", "2h", 0.5, 0.5, 0.1998]], "relaxed_in": "r²SCAN", "starting_structure": "a calculated one from the Alexandria database"}, "ground_state": {"method": "r²SCAN", "program": "dft", "energy_above_hull_meV_per_atom": 50, "magnetic_order": "none"}, "notes_on_the_results": {"notes": ["The parameters are for atoms at rest. Velocities are for the γ ray of 77.3 keV. The splitting has the sign of eQVzz, for the ground level's tabulated quadrupole moment Q of +547 mb (Stone, IAEA, INDC(NDS)-0833, 2021).", "At Au the isomer shift comes out as +2.42 mm/s.", "By Löwdin's projections in the DFT code, Au's d orbitals hold 9.60 electrons, and dxy + dx²−y² − (dxz + dyz)/2 − dz² is +0.02, with z along the axis of Vzz. These counts move charge from anions to cations, so they compare only between sites with like neighbours, and to about 0.03 electron. A positive imbalance makes Vzz more positive, but uneven p orbitals, which aren't counted, often outweigh it.", "The isomer shift is against a source in Pt, from the density at the nucleus by a straight line that is fitted to the measured shifts of 12 sites. It misses those by nearly a fifth of their range, so the shift isn't given as a value."]}, "run_times": {"this_property": ["r²SCAN single point with electric field gradients (6 atoms, 4,704 k-points): 38 s on 4 vCPUs (Intel Xeon).", "r²SCAN single point with electric field gradients on a coarser k-mesh as a check (6 atoms, 2,420 k-points): 13 s on 4 vCPUs (Intel Xeon).", "r²SCAN single point (6 atoms, 1,152 k-points): 14 s on 4 vCPUs (AMD EPYC).", "Together these used 4.3 vCPU-minutes."]}}